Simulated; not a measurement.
{"subject": "Segregation of Ru in place of Al to the coincidence interface of NiAl(110) with bcc Ta(110)", "series": ["Guests in place of Al at the coincidence interface of NiAl(110) with bcc Ta(110), in which the guest changes", "Ru in place of Al at the interfaces of NiAl (CsCl type), in which the other material or the faces that meet changes"], "method": "Plane-wave PAW r²SCAN, at a cutoff of 480 eV, with no spin–orbit coupling, zero-point energy or entropy. The periodic cell has 132 sites and one guest for every 0.70 nm² of the interface, 8.6 Å from its images. Its size is fixed, and its second interface, whose atoms are held, is 16.5 Å away across the NiAl. The learned potential PET-MAD proposed forms at the interface from 29 starts. r²SCAN relaxed 4 of those forms, mostly the likeliest to be lowest. The perfect crystal, in a cell of 128 sites, was searched likewise. Throughout, the perfect crystal included, the guest replaces one Al atom. It may prefer another sort of site, which isn't compared here. The interface has more symmetry than the whole cell, so some of the forms that were relaxed may be near copies. Only the lowest of any that match is listed. A guest beside a vacancy wasn't tried, and a large one may lie lower there. Nor was it tried on the sites of the Ta or inside that, where it may lie lower. Relaxations ran to 0.015 eV/Å, looser than the program's default, on 6 k-points with a Gaussian smearing of 0.25 eV. Each energy is a single point on 34 k-points, at a smearing of 0.15 eV, with a search for lower electronic states, extrapolated to no smearing. In those the program solves a few k-points and interpolates to the rest, which isn't its default, and the search's trials take a coarser mesh. The other cells' meshes are about as dense. The other methods are such single points on r²SCAN's lowest structures, scaled to their own volume of NiAl: PBEsol (360 eV, lengths × 0.9993) and RPBE (360 eV, lengths × 1.0186). Neighbours are an element's atoms up to 1.25 times as far as its nearest. A segregation energy is a form's energy less that of the guest's lowest form in the perfect crystal, so a negative one means that the interface binds it. Whether the guest would dissolve or precipitate isn't tested.", "known_errors": "In our tests on 6 cases at interfaces, twice the area moved the lowest segregation energy by 0.04 eV on average (8% of the mean size, and at most 0.11 eV), and the change in the work of separation by 0.07 eV on average (8% of the mean size, and at most 0.18 eV). Harder searches on other potentials found a form over 0.05 eV lower, in the bulk or at the interface, in none of 20 random cases, and on the faces in 4 of 20. None of those tests had a compound wire or SiO2. ", "lab_check": "Too few measurements could be compared to pass or fail our segregation energies at interfaces. Against the only one, a loosely measured enthalpy at Al's interface with Al₂O₃, r²SCAN bound the guest too weakly, by 57% of the measured size.", "clean_interface": {"method": "r²SCAN", "surface_cells_of_wire_and_partner": [2, 3], "angle_between_their_shortest_lattice_vectors_deg": 0.0, "wire_strain_percent": 0, "partner_principal_strains_percent": [0.1, 0.1], "wire_thickness_A": 16.5, "partner_thickness_A": 9.3, "wire_atoms_in_a_full_layer": 12, "wire_atoms_added_at_the_interface": 12, "wires_outer_layers": [{"atoms": 12, "spacing_from_the_partners_first_layer_A": 2.31}], "pairs_across_the_interface": {"Al-Ta": {"shortest_A": 2.77, "within_3.49_A": {"pairs_per_nm2": 25.9, "mean_A": 2.9}}, "Ni-Ta": {"shortest_A": 2.67, "within_3.53_A": {"pairs_per_nm2": 25.9, "mean_A": 2.96}}}, "work_of_separation_J_m2": 3.84, "parted_face": "The faces keep the interface's own arrangement or number of atoms, so they aren't both perfect.", "work_of_adhesion_against_a_perfect_face_J_m2": 3.85, "work_of_parting_one_layer_within_the_wire_J_m2": 3.53, "found_by": "learned potentials' searches over translations and the number of the wire's formula units, with the lowest forms relaxed in r²SCAN. The orientation and termination were chosen, and the interface was kept sharp."}, "in_the_perfect_crystal": [{"form": "in place of Al", "r²SCAN": {"site_without_the_guest": {"neighbours": "8 Ni at a mean 2.48 Å and 6 Al at a mean 2.86 Å", "Voronoi_volume_A3": 11.7}, "guest_to_neighbours_A": {"Ni": [2.56, 2.56, 2.56, 2.56, 2.56, 2.56, 2.56, 2.56], "Al": [2.78, 2.78, 2.78, 2.79, 2.79, 2.79]}, "guest_Voronoi_volume_A3": 12.3, "largest_move_of_the_host_A": 0.08, "guest_Bader_charge_e": -0.86}}], "at_the_interface": [{"form": "in place of Al, 1.2 Å from the plane (the roomiest site)", "r²SCAN": {"site_without_the_guest": {"neighbours": "6 Ni at a mean 2.48 Å, 3 Ta at a mean 2.90 Å and 4 Al at a mean 2.85 Å", "Voronoi_volume_A3": 13.0}, "guest_off_that_site_A": 0.37, "guest_to_neighbours_A": {"Ta": [2.5, 2.69, 2.72], "Ni": [2.53, 2.58, 2.64, 2.67, 2.72, 2.77], "Al": [2.79, 2.85, 3.02, 3.08]}, "guest_Voronoi_volume_A3": 13.7, "largest_move_of_the_host_A": 0.15, "guest_Bader_charge_e": -0.86, "segregation_energy_eV": -1.13}}, {"form": "in place of Al, 3.2 Å from the plane", "r²SCAN": {"site_without_the_guest": {"neighbours": "8 Ni at a mean 2.49 Å and 6 Al at a mean 2.85 Å", "Voronoi_volume_A3": 11.9}, "guest_to_neighbours_A": {"Ni": [2.55, 2.55, 2.57, 2.57, 2.57, 2.57, 2.58, 2.58], "Al": [2.76, 2.78, 2.78, 2.78, 2.78, 2.8]}, "guest_Voronoi_volume_A3": 12.4, "largest_move_of_the_host_A": 0.09, "guest_Bader_charge_e": -0.9, "segregation_energy_eV": -0.09}}, {"form": "in place of Al, 3.2 Å from the plane (the tightest site)", "r²SCAN": {"site_without_the_guest": {"neighbours": "8 Ni at a mean 2.48 Å and 6 Al at a mean 2.87 Å", "Voronoi_volume_A3": 11.7}, "guest_to_neighbours_A": {"Ni": [2.55, 2.55, 2.57, 2.57, 2.57, 2.57, 2.61, 2.61], "Al": [2.68, 2.69, 2.8, 2.81, 2.87, 2.91]}, "guest_Voronoi_volume_A3": 12.4, "largest_move_of_the_host_A": 0.18, "guest_Bader_charge_e": -0.9, "segregation_energy_eV": 0.06}}], "lowest_form": {"segregation_energy_eV": {"r²SCAN": -1.13, "PBEsol": -1.08, "RPBE": -1.0}, "agreement": "The methods agree on the sign. In r²SCAN, PBEsol and RPBE the interface binds the guest. They span 0.13 eV, or 12% of the largest."}, "cohesion": {"method": "The cell is parted between its two materials by 13 Å of vacuum, with a dipole correction, and relaxed. The change in the work of separation is the guest's energy on the faces less that in its lowest form at the interface (Rice and Wang's measure), so a positive one strengthens it and a negative one embrittles it. This is ideal brittle parting, with no plasticity, and it matters only as far as the guest gathers there. r²SCAN relaxed 3 of the potential's forms on the faces. The two materials stay joined at the cell's second interface.", "lab_check": "This sort missed its lab check, of the sign of a guest's effect on adhesion. With the guest in the lowest form that counted on either face, r²SCAN (in some cases r²SCAN+rVV10) had the right sign in 12 of 13 cases where it lowers a measured adhesion, and in 6 of 11 where it raises one (3 of 11 before we found values on oxides' faces unsound, and stopped counting them). With the guest kept on the wire's face those were 9 of 13 and 9 of 11. Most of the measurements are loose, and a bare face can be far more reactive than a real one.", "doubts": ["Some of these results are doubtful; see the notes after them."], "with_the_guest_on_the_face_of_the_wire": {"form": "in place of Al, 2.1 Å beneath the outermost plane of the face of NiAl", "r²SCAN": {"site_without_the_guest": {"neighbours": "8 Ni at a mean 2.46 Å and 6 Al at a mean 2.88 Å", "Voronoi_volume_A3": 11.5}, "guest_to_neighbours_A": {"Ni": [2.45, 2.45, 2.55, 2.55, 2.56, 2.56, 2.57, 2.57], "Al": [2.77, 2.77, 2.8, 2.8, 2.86, 2.86]}, "guest_Voronoi_volume_A3": 12.1, "largest_move_of_the_host_A": 0.13, "guest_Bader_charge_e": -0.76, "change_in_work_function_eV": 0.0, "segregation_energy_eV": -0.07}, "change_in_work_of_separation_eV_per_guest": {"r²SCAN": 1.06, "PBEsol": 1.02, "RPBE": 0.95}, "at_this_coverage": {"r²SCAN": {"J_m2": 0.24, "percent_of_the_clean_work": 6.4}}, "agreement": "The methods agree on the sign. In r²SCAN, PBEsol and RPBE it raises the work of separation of the interface. They span 0.11 eV, or 10% of the largest."}, "with_the_guest_on_the_face_of_the_other_material": {"form": "1.7 Å beyond the outermost plane of the face of Ta, with one Al site left empty on the other face", "r²SCAN": {"site_without_the_guest": {"neighbours": "6 Ni at a mean 2.51 Å and 4 Al at a mean 2.88 Å"}, "guest_to_neighbours_A": {"Ta": [2.41, 2.42, 2.78, 2.8]}, "largest_move_of_the_host_A": 0.12, "guest_Bader_charge_e": -1.02, "change_in_work_function_eV": -0.4, "segregation_energy_eV": 0.22}, "change_in_work_of_separation_eV_per_guest": {"r²SCAN": 1.35, "PBEsol": 1.74, "RPBE": 0.98}, "at_this_coverage": {"r²SCAN": {"J_m2": 0.31, "percent_of_the_clean_work": 8.1}}, "agreement": "The methods agree on the sign. In r²SCAN, PBEsol and RPBE it raises the work of this parting, which isn't the easiest. They span 0.76 eV, or 44% of the largest."}, "notes_on_the_results": {"doubts": ["The clean NiAl parts more easily within itself, so this isn't where the joint would break, and its own atoms may also gain by staying on the other face."]}}, "structure": {"about": "The lowest form at the interface, relaxed in r²SCAN, in Å, from the guest outwards. The interface is normal to z.", "cell": [[8.591, 0.0, 0.0], [2.864, 8.099, 0.0], [1.908, 0.719, 25.813]], "atoms": "Ru 0.00 0.00 0.00; Ta -1.31 0.75 1.99; Ni 1.38 -2.09 -0.39; Ni 1.44 2.11 -0.31; Ni -1.55 -2.10 -0.37; Ni -1.60 2.11 -0.30; Ta 1.58 0.78 2.04; Ta -0.09 -1.94 1.90; Ni 1.36 0.01 -2.36; Ni -1.47 0.02 -2.35; Al 2.77 -0.01 -0.35; Al -2.82 -0.02 -0.36; Al -0.07 1.99 -2.26; Al -0.08 -1.99 -2.35; Ta 2.75 -1.92 1.90; Ta -2.94 -1.94 1.90; Al -0.10 -4.00 -0.39; Al 2.79 2.04 -2.37; Al 2.80 -2.01 -2.39; Ta 1.18 3.58 1.96; Al -2.94 2.03 -2.37; Al -2.95 -2.01 -2.38; Al -0.07 0.02 -4.39; Ta -1.69 3.58 1.98; Ta 0.84 -0.60 4.33; Ni 4.22 2.04 -0.33; Ta -0.03 2.13 4.28; Ni -4.38 -1.98 -0.33; Ta -2.02 -0.61 4.33; Al 2.75 -4.00 -0.39; Ta 4.41 0.70 1.95; Ni 1.35 -4.04 -2.41; Ni -4.36 0.03 -2.34; Ni -1.53 -4.06 -2.39; Ni 1.35 -2.00 -4.39; Ni 1.34 2.05 -4.38; Al -3.01 -4.02 -0.38; Ni -1.50 -2.01 -4.39; Ni -1.49 2.04 -4.39; Al 2.79 0.02 -4.38; Al -2.93 0.02 -4.38; Ta -0.98 -3.27 4.31; Ta 2.83 2.11 4.28; Ta -2.90 2.10 4.26; Ta 4.05 3.51 1.96; Ta 3.71 -0.60 4.31; Ta 1.88 -3.28 4.30; Al -0.08 -4.03 -4.41; Ni 4.22 2.05 -4.39; Ni -4.38 -4.07 -2.41; Ni -4.36 -2.01 -4.41; Ni 1.37 0.02 -6.43; Ni -1.50 0.03 -6.42; Ta -3.85 -3.27 4.32; Al -2.94 -4.03 -4.41; Al -0.07 -2.00 -6.42; Al -0.07 2.04 -6.42; Ta -1.03 0.75 6.64; Ta -0.09 -1.97 6.60; Ta 1.84 0.76 6.65; Al 2.79 -2.00 -6.42; Al 2.79 2.05 -6.41; Al -2.93 -2.00 -6.43; Al -2.93 2.05 -6.42; Ta 2.77 -1.97 6.60; Ta -2.96 -1.96 6.60; Ta 0.94 3.47 6.60; Ta -1.92 3.46 6.59; Ni 1.36 -4.03 -6.43; Ni -1.50 -4.03 -6.43; Ni -4.37 0.03 -6.42; Ta 4.70 0.76 6.64; Al -5.80 -4.03 -4.42; Ta 3.81 3.47 6.59; Al -0.07 0.02 -8.45; Ni -4.36 -4.03 -6.44; Ni 1.37 -2.00 -8.45; Ni 1.37 2.04 -8.45; Ni -1.50 -2.00 -8.45; Ni -1.50 2.05 -8.45; Al 2.80 0.02 -8.45; Al -2.93 0.02 -8.45; Ta 0.56 -0.67 8.94; Ta 0.26 2.16 8.94; Ta -2.30 -0.67 8.94; Al -0.07 -4.03 -8.46; Ta -2.60 2.16 8.94; Ta 3.43 -0.67 8.94; Ta -1.02 -3.31 9.01; Ni 4.23 2.04 -8.45; Ta 3.12 2.16 8.94; Ni -4.36 -2.00 -8.45; Ta 1.85 -3.31 9.01; Al -2.93 -4.03 -8.46; Ta -3.88 -3.31 9.01; Ni 1.37 0.03 -10.48; Ni -1.50 0.03 -10.48; Al -0.06 -2.00 -10.48; Al -0.07 2.05 -10.48; Al -5.80 -4.03 -8.46; Al 2.80 -2.00 -10.48; Al 2.80 2.05 -10.48; Al -2.92 -2.00 -10.48; Al -2.93 2.05 -10.48; Ni 0.42 0.75 11.23; Ni 1.37 -4.02 -10.48; Ni -1.50 -4.02 -10.48; Ni -4.36 0.03 -10.48; Al -0.98 -1.31 11.29; Ni -2.45 0.75 11.23; Al 1.89 -1.31 11.29; Al -1.05 2.81 11.29; Ni 3.28 0.75 11.23; Ni 0.42 -3.30 11.26; Al 1.81 2.81 11.29; Ni -2.45 -3.30 11.26; Al -3.84 -1.31 11.29; Ni -4.36 -4.02 -10.48; Ni 3.28 -3.30 11.26; Al -0.06 0.03 -12.52; Al 4.67 2.81 11.29; Ni 1.38 -1.97 -12.51; Ni 1.36 2.03 -12.51; Ni -1.48 -1.97 -12.51; Ni -1.50 2.03 -12.51; Al 2.80 0.03 -12.52; Al -2.93 0.03 -12.52; Al -0.06 -4.02 -12.51; Ni -4.35 -1.97 -12.51; Ni -4.37 2.03 -12.51; Al -2.93 -4.02 -12.51; Al -5.79 -4.02 -12.51"}, "run_times": ["relaxations with the learned potential PET-MAD, which propose the guest's sites, 3 runs (128 to 132 atoms): 64 to 90 s each on 16 vCPUs (AMD EPYC).", "r²SCAN relaxation, 13 runs (128 to 132 atoms): 86 to 2,155 s each on 8 vCPUs (AMD EPYC, AMD EPYC 9755, Intel Xeon, Intel Xeon 6975P-C, Intel Xeon Platinum 8488C).", "r²SCAN single point, with a search for lower electronic states, in the DFT code, 2 runs (128 to 132 atoms): 30 to 75 s each on one H200.", "r²SCAN single point, with a search for lower electronic states, in the DFT code, 2 runs (128 to 132 atoms): 396 to 2,038 s each on 16 vCPUs (AMD EPYC, Intel Xeon).", "PBEsol stresses of the perfect crystal, for its lattice, in the DFT code (2 atoms): 5 s on 16 vCPUs (AMD EPYC).", "PBEsol single point, with a search for lower electronic states, in the DFT code, 3 runs (128 to 132 atoms): 21 to 26 s each on one H200.", "PBEsol single point, with a search for lower electronic states, in the DFT code (128 atoms): 56 s on 16 vCPUs (AMD EPYC).", "RPBE stresses of the perfect crystal, for its lattice, in the DFT code (2 atoms): 7 s on 16 vCPUs (AMD EPYC).", "RPBE single point, with a search for lower electronic states, in the DFT code, 4 runs (128 to 132 atoms): 24 to 34 s each on one H100.", "RPBE single point, with a search for lower electronic states, in the DFT code (128 atoms): 88 s on 16 vCPUs (AMD EPYC).", "r²SCAN single point, with a search for lower electronic states, in the DFT code, 6 runs (132 atoms): 48 to 89 s each on one H100.", "PBEsol single point, with a search for lower electronic states, in the DFT code, 3 runs (132 atoms): 22 to 33 s each on one H100.", "RPBE single point, with a search for lower electronic states, in the DFT code, 2 runs (132 atoms): 22 to 28 s each on one H200."]}